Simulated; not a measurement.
{"formula": "TlSn2VBr8", "space_group": "P-1", "property": "magnetic ground state among collinear orders", "method": {"name": "r²SCAN+U+rVV10 (U = 1 eV on V)", "program": "dft", "known_error": "On oxides and halides with a U in our tests, it told rightly whether a magnet has a net moment or is an antiferromagnet in 158 of 184, missed measured ordered moments by 0.3 μB on average, and gave an order to 10 of 11 that really have none. Its competing phases and elements may have used any of our builds. Put on one zero, their energies agreed within 0.13 meV per atom in nine of ten, but about one magnetic run in fifty ended in another state."}, "notes": ["The moments are spins alone, and a site's is that within a sphere whose radius is about 0.4 of its atom's shortest bond.", "The values with spin–orbit coupling rest on a further run, with no atom moved and the spins started along c. All the others leave it out.", "In our tests on five chlorides and bromides, the gap in r²SCAN with a U was up to 1.5 eV too narrow."], "caution": "Some of these results are doubtful; see the notes after them.", "values": {"magnetic_order": "ferromagnetic", "kind_of_order_is_decided_in_this_method": false, "net_moment_μB_per_formula_unit": 2.0, "magnetisation_T": 0.062, "site_moments_μB": {"V": 1.85}, "with_spin_orbit": {"sizes_of_spin_moments_μB": {"V": 1.85}, "net_spin_moment_μB_per_formula_unit": 2.0}, "without_it_on_the_same_k_points": {"sizes_of_spin_moments_μB": {"V": 1.85}, "net_spin_moment_μB_per_formula_unit": 2.0}, "list_of_orders": [{"order": "spins opposed in all of the V–V pairs at 6.84 Å and none at 8.54 Å", "energy_meV_per_magnetic_atom": -0.3}, {"order": "spins opposed in all of the V–V pairs at 6.84 Å and all at 8.54 Å", "energy_meV_per_magnetic_atom": -0.2}, {"order": "spins opposed in half of the V–V pairs at 6.84 Å and none at 8.54 Å", "energy_meV_per_magnetic_atom": -0.2}, {"order": "spins opposed in half of the V–V pairs at 6.84 Å and all at 8.54 Å", "energy_meV_per_magnetic_atom": -0.1}, {"order": "parallel spins", "energy_meV_per_magnetic_atom": 0}]}, "structure": {"cell": {"a": 6.843, "b": 6.844, "c": 8.543, "alpha": 89.9, "beta": 71.5, "gamma": 98.01}, "sites": [["Tl", "1a", 0, 0, 0], ["Sn", "2i", 0.3534, 0.4466, 0.2681], ["V", "1b", 0, 0, 0.5], ["Br", "2i", 0.103, 0.7054, 0.6134], ["Br", "2i", 0.2238, 0.2184, 0.6331], ["Br", "2i", 0.2513, 0.5506, -0.0048], ["Br", "2i", 0.3262, 0.0371, 0.2288]], "relaxed_in": "r²SCAN+U+rVV10 (U = 1 eV on V)", "starting_structure": "a calculated one from the Alexandria database"}, "ground_state": {"method": "r²SCAN+U+rVV10", "program": "dft", "energy_above_hull_meV_per_atom": 54}, "notes_on_the_results": {"notes": ["By their coarse meshes of k-points, the list's energies can be several meV off.", "The lowest orders that were compared lie within 1 meV per magnetic atom of each other, so in this method the crystal would order only below about 10 K, if at all, unless other pairs of spins couple more strongly.", "The crystal's relaxation moved far from the starting structure.", "The magnetic order is undecided, since the lowest states are too close to rank with confidence. One of them has opposed spins and no net moment, and the values are for another.", "No state is clearly lower than this one, of those found from 13 collinear starts. The list's distances and energies, per V, are from rougher runs with fewer k-points, on the structure relaxed from parallel spins. With the full k-points, and relaxed only where that promised a gain, the best other state lies 0.2 meV per V lower. That is so slight that parallel spins are shown by convention. The gap depends on the order: in r²SCAN+U+rVV10 and on the same k-points, another state, with opposed spins and no net moment, has a gap that is 0.12 eV wider. The list leaves out further states, from +0.1 up.", "The electrons with a U may settle in several states, and this is the lowest that a search found in this cell."]}}